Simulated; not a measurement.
{"formula": "Zn4TeSe2S", "space_group": "I-42m", "property": "piezoelectric response", "method": {"name": "r²SCAN, from the Berry phases and stresses of strained cells, the Born charges and the vibrations at Γ, at 0 K", "program": "dft", "known_error": "In our tests of r²SCAN on three crystals like wurtzite, d₃₃ was 2 to 20% from the measured one, and a soft crystal's coefficients, or those whose electrons' and atoms' parts largely cancel, can be much further off."}, "notes": ["The coefficients are the independent ones of one domain, in Voigt's notation, with x along a and y in the plane of a and b. e is for a held strain, and d for a free crystal.", "The values leave out spin–orbit coupling.", "The remaining notes are on the crystal's structure and ground state.", "The gap in r²SCAN is typically 20 to 30% too narrow, by our tests.", "With spin–orbit coupling a gap in r²SCAN is usually too narrow, so it needn't be nearer the real one than the gap without."], "caution": "Some of these results are doubtful; see the notes after them.", "values": {"largest_longitudinal_e_C_per_m2": 0.01, "largest_longitudinal_d_pC_per_N": 0.2, "largest_shear_d_pC_per_N": 0.4, "size_of_hydrostatic_d_pC_per_N": 0.0, "largest_longitudinal_g_mV_m_per_N": 1.8, "largest_thickness_coupling_k2_percent": 0.0, "largest_shear_thickness_coupling_k2_percent": 0.0, "largest_clamped_film_e31f_C_per_m2": 0.02, "largest_harvesting_figure_GPa": 0.0, "e_C_per_m2": {"e14": -0.01, "e36": -0.02}, "d_pC_per_N": {"d14": -0.2, "d36": -0.4}, "elastic_constants_GPa": {"C11": 88.6, "C12": 50.9, "C13": 51.4, "C33": 88.4, "C44": 41.6, "C66": 40.5}}, "structure": {"cell": {"a": 5.711, "c": 11.396}, "sites": [["Zn", "8i", 0.2302, 0.2302, 0.3737], ["Te", "2a", 0, 0, 0], ["Se", "4d", 0, 0.5, 0.25], ["S", "2b", 0, 0, 0.5]], "relaxed_in": "r²SCAN", "starting_structure": "a calculated one from the Alexandria database"}, "ground_state": {"method": "r²SCAN", "program": "dft", "energy_above_hull_meV_per_atom": 22, "magnetic_order": "none"}, "notes_on_the_results": {"notes": ["The longitudinal e is largest in size along (x, y, z) = (0.58, 0.58, 0.58), at −0.01 C/m². Of that, −0.79 comes from the electrons with the atoms held, and +0.78 from the atoms' shifts.", "A plate's most nearly longitudinal thickness vibration has a coupling k² of under 0.1%, however the plate is cut. A shear thickness vibration's k² is under 0.1% in any cut.", "In a film that its substrate holds in the plane, the transverse coefficient e₃₁,f, which is the charge on its faces for a stretch in the plane, is up to 0.02 C/m² in size, with the film's normal along c. The harvesting figure e₃₁,f²/ε is under 0.1 GPa.", "In size, the largest longitudinal d is 0.2 pC/N, along (x, y, z) = (0.58, 0.58, 0.58). The largest voltage coefficient g of a plate with electrodes on its faces, which is d over the free crystal's permittivity, both along its normal, is 1.8 mV m/N, along (x, y, z) = (0.58, 0.58, 0.58). The largest shear coefficient of any cut is 0.4 pC/N in size, with the field along c, and the shear in the plane normal to the field. The crystal isn't polar, so an equal pressure on all sides gives no polarisation.", "No total e here reaches 0.1 C/m², and two programs' values can differ by 0.02 C/m², so e and the figures that follow from it are rough."]}, "run_times": {"this_property": ["r²SCAN DFPT Γ-point phonons, permittivity and Born charges with their ground state (8 atoms, 75 k-points, 7×7×7 k-mesh for the density and further k-points of its own for the field's response): 44 s on 16 vCPUs (AMD EPYC).", "r²SCAN single point with Berry-phase polarisation, 5 runs (8 atoms, 6×6×6 k-mesh): 23 to 42 s each on 4 vCPUs (AMD EPYC), summing to 2.8 min.", "Together these used 23 vCPU-minutes."]}}